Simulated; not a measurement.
{"material": "Al5W", "structure_type": "space group P6_322", "space_group": "P6_322 (182)", "method": "Plane-wave PAW DFT, on a perfect, fully ordered crystal. r²SCAN, PBEsol and RPBE each relaxed it at 0 K within its space group, and searched its primitive cell for a lower electronic or magnetic state. Each keeps its own lattice. The main method is r²SCAN, whose lattice and moments any further method takes, with no such search. Spin–orbit coupling is left out unless it's named. Each film or square line is a flawless single crystal at 295 K, with the bulk's bands, and with walls that are assumed to scatter every electron diffusely. Grain boundaries, liners, surface states and confinement are left out, so the narrowest widths only show that model's limit. It's solved in the relaxation-time approximation, in which each state takes the transport time of the nearest patch of the Fermi surface in the bulk's full Boltzmann solution for scattering by phonons. A mean is over 192 evenly spread orientations, as for long grains in series.", "lab_check": "This model passed its lab check on elemental metals' films. With diffuse faces the main method differed from 16 measured rises in resistivity of thin single-crystal films, of 6 elemental metals and nearly all from one laboratory, by 39% on average (12 too low), where our limit for passing is 50%, and gave about half of the one magnet's. It differed from 12 less certain values by a factor of 1.5 on average. An earlier study of this model missed a stricter limit on more films. Lines are unchecked. No compound has a firm check.", "conventional_cell_by_method": {"r²SCAN": {"a_A": 4.8692, "c_A": 8.8337}, "PBEsol": {"a_A": 4.8751, "c_A": 8.829}, "RPBE": {"a_A": 4.9389, "c_A": 8.9398}}, "primitive_cell_in_r²SCAN": {"vectors_A": [[4.8692, 0.0, 0.0], [-2.4346, 4.2169, 0.0], [0.0, 0.0, 8.8337]], "fractional_sites": [["Al", 0.0, 0.0, 0.75], ["Al", 0.0, 0.0, 0.25], ["Al", 0.3333, 0.6667, 0.75], ["Al", 0.6667, 0.3333, 0.25], ["Al", 0.3373, 0.3373, 0.0], ["Al", 0.0, 0.3373, 0.5], ["Al", 0.3373, 0.0, 0.5], ["Al", 0.6627, 0.0, 0.0], ["Al", 0.0, 0.6627, 0.0], ["Al", 0.6627, 0.6627, 0.5], ["W", 0.3333, 0.6667, 0.25], ["W", 0.6667, 0.3333, 0.75]]}, "largest_difference_from_a_fuller_solution_on_the_Cartesian_axes_at_5_to_20_nm_percent": {"r²SCAN": 3.3, "PBEsol": 3.5, "RPBE": 3.4, "r²SCAN with spin–orbit coupling": 3.0}, "widths_nm": [2, 3, 4, 5, 7, 10, 15, 20, 30, 50], "mean_resistivity_uohm_cm": {"r²SCAN": {"bulk": 10.9, "film": [58.4, 44.7, 37.3, 32.7, 27.1, 22.6, 18.9, 16.9, 14.9, 13.2], "line": [130.0, 91.1, 71.4, 59.5, 45.8, 35.4, 27.2, 23.0, 18.8, 15.5]}, "PBEsol": {"bulk": 11.5, "film": [59.7, 45.8, 38.3, 33.6, 27.9, 23.3, 19.5, 17.5, 15.5, 13.8], "line": [132.0, 92.5, 72.6, 60.6, 46.7, 36.2, 27.9, 23.7, 19.4, 16.1]}, "RPBE": {"bulk": 12.6, "film": [62.8, 48.3, 40.5, 35.6, 29.6, 24.9, 20.9, 18.8, 16.7, 14.9], "line": [137.0, 96.3, 75.8, 63.4, 49.0, 38.1, 29.5, 25.1, 20.8, 17.3]}, "r²SCAN with spin–orbit coupling": {"bulk": 11.1, "film": [59.5, 45.5, 38.0, 33.3, 27.6, 23.0, 19.2, 17.2, 15.2, 13.5], "line": [132.0, 92.7, 72.7, 60.6, 46.6, 36.0, 27.7, 23.4, 19.2, 15.8]}}, "least_and_most_of_the_orientations_tried_in_r²SCAN_uohm_cm": {"film": {"5 nm": [25.7, 45.7], "10 nm": [18.7, 30.6], "20 nm": [14.6, 22.0]}, "line": {"5 nm": [48.8, 92.6], "10 nm": [29.9, 52.1], "20 nm": [20.0, 31.8]}}, "by_top_face_in_r²SCAN_uohm_cm": {"(0001), with the current along [11-20]": {"film": {"5 nm": 29.1, "10 nm": 20.2, "20 nm": 15.2}, "line": {"5 nm": 48.8, "10 nm": 29.9, "20 nm": 20.0}}, "(0001), with the current at right angles to [11-20]": {"film": {"5 nm": 29.1, "10 nm": 20.2, "20 nm": 15.2}, "line": {"5 nm": 58.4, "10 nm": 33.9, "20 nm": 21.5}}, "(10-10), with the current along [-12-10]": {"film": {"5 nm": 25.7, "10 nm": 18.7, "20 nm": 14.6}, "line": {"5 nm": 48.8, "10 nm": 29.9, "20 nm": 20.0}}, "(10-10), with the current at right angles to [-12-10]": {"film": {"5 nm": 45.7, "10 nm": 30.6, "20 nm": 22.0}, "line": {"5 nm": 92.6, "10 nm": 52.1, "20 nm": 31.8}}, "(11-20), with the current along [1-100]": {"film": {"5 nm": 32.0, "10 nm": 21.8, "20 nm": 15.9}, "line": {"5 nm": 58.4, "10 nm": 33.9, "20 nm": 21.5}}, "(11-20), with the current at right angles to [1-100]": {"film": {"5 nm": 45.3, "10 nm": 30.5, "20 nm": 22.0}, "line": {"5 nm": 92.5, "10 nm": 52.0, "20 nm": 31.8}}, "(10-11), with the current along [-12-10]": {"film": {"5 nm": 26.7, "10 nm": 19.1, "20 nm": 14.8}, "line": {"5 nm": 48.9, "10 nm": 29.9, "20 nm": 20.0}}, "(10-11), with the current at right angles to [-12-10]": {"film": {"5 nm": 35.6, "10 nm": 25.1, "20 nm": 19.1}, "line": {"5 nm": 74.6, "10 nm": 43.4, "20 nm": 27.7}}}, "mean_resistivity_of_a_10_nm_line": {"range_across_methods_as_percent_of_their_mean": 7.4, "over_copper's_in_the_same_functional": {"r²SCAN": 4.36, "PBEsol": 4.51, "RPBE": 4.39, "r²SCAN with spin–orbit coupling": 4.44}}, "mean_resistivity_of_a_5_nm_line": {"range_across_methods_as_percent_of_their_mean": 6.3, "over_copper's_in_the_same_functional": {"r²SCAN": 4.1, "PBEsol": 4.22, "RPBE": 4.11, "r²SCAN with spin–orbit coupling": 4.18}}, "run_times": ["r²SCAN relaxation of the crystal, with a search for lower electronic states, in the DFT code (12 atoms): 76 s on 16 vCPUs (AMD EPYC).", "PBEsol relaxation of the crystal, with a search for lower electronic states, in the DFT code (12 atoms): 47 s on 32 vCPUs (AMD EPYC).", "RPBE relaxation of the crystal, with a search for lower electronic states, in the DFT code (12 atoms): 48 s on 32 vCPUs (AMD EPYC).", "r²SCAN phonons and phonon-limited resistivity, in the DFT code (12 atoms): 859 s on 32 vCPUs (AMD EPYC).", "PBEsol phonons and phonon-limited resistivity, in the DFT code (12 atoms): 520 s on 32 vCPUs (AMD EPYC).", "RPBE phonons and phonon-limited resistivity, in the DFT code (12 atoms): 763 s on 32 vCPUs (AMD EPYC).", "r²SCAN with spin–orbit coupling phonons and phonon-limited resistivity, in the DFT code (12 atoms): 4,754 s on 32 vCPUs (AMD EPYC)."]}